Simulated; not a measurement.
{"formula": "ZnSnN2", "space_group": "I-42d", "property": "point defect", "of": {"defect": "Zn on Sn's site"}, "method": {"name": "HSE06 supercell at one k-point, with the atoms held where r²SCAN left them after a search in PBEsol, and corrected for its size", "program": "VASP 6.6.1, with our DFT code for the band gap and the permittivities, and pydefect 0.10.1 for the correction", "known_error": "This sort of defect wasn't checked systematically, but donors' levels deeper than 0.1 eV were 0.3 eV from measured ones on average, and anion vacancies' 0.5 eV."}, "notes": ["Charges from 0 to −2 were calculated, in a supercell of 64 atoms whose images lie 9.5 Å apart. There, at one mean-value k-point, away from Γ, VASP relaxed nine defect structures with PBEsol, and then, with r²SCAN, the best at each charge that the defect held. A relaxation stops, often at its first step in the second functional, once it is predicted to gain under 4 meV more in the first or 8 meV in the second, and that gain is counted. One that runs out of steps may have up to 50 meV left. The size correction (after Kumagai and Oba) uses a static permittivity of 12.5 to 12.8 by axis, from our DFT code's perturbation theory with r²SCAN. That functional gives this crystal a direct gap of only 0.39 eV, so the permittivity is a rough one, from a coarse k-mesh that avoids the points of high symmetry.", "Each charge's spin was chosen at a k-point that splits degenerate levels, and in PBEsol unless another came close there, so a higher one may be the true one. Only the nearest neighbours are listed, so longer bonds may be left out."], "caution": "Some of these results are doubtful; see the notes after them.", "values": {"host_band_gap_eV": 1.17, "stable_charges": null, "transition_levels": [{"charges": "0/-2", "above_valence_band_eV": null, "below_conduction_band_eV": null}]}, "structure": {"cell": {"a": 4.745, "c": 9.575}, "sites": [["Zn", "4a", 0, 0, 0], ["Sn", "4b", 0, 0, 0.5], ["N", "8d", 0.2468, 0.25, 0.125]], "relaxed_in": "r²SCAN", "starting_structure": "a calculated one from the Open Quantum Materials Database"}, "ground_state": {"method": "r²SCAN", "program": "our DFT code", "energy_above_hull_meV_per_atom": 8, "magnetic_order": "none"}, "notes_on_the_results": {"notes": ["VASP then ran HSE06 on two of the defect's structures and on the perfect cell, with the atoms held. Those are the states that were stable in r²SCAN or might become so, and the hybrid hasn't tested any other charge. The valence-band top is the perfect cell's highest level, moved by r²SCAN's step from its k-point to the true top, and the gap of 1.2 eV is HSE06's by our DFT code. These values leave out spin–orbit coupling, which hardly changes the ground state's gap.", "The study in r²SCAN has these doubts. A separate search, for the crystal's doping limits, found this defect lower, with a formation energy at the valence-band top of 3.99 eV at a charge of −1. So which charges are stable isn't settled, nor is any level or energy that this undercuts. Whether a charge more positive than −1 is stable isn't known, since that turns on an energy that this method can't give. The hybrid ran only on its structures, so a level beside a charge of 0, −1 and −2 isn't settled here either.", "As the Fermi level rises through the gap, the defect's charge seems to go from 0 to −2. (0/−2) isn't settled: at a charge of −1, the search for a trapped hole found only one that has at most a quarter of its orbital on any one atom, and whose depth this method can't give. Such a carrier can still be a small polaron that one atom shares with its neighbours. By r²SCAN or r²SCAN+rVV10, with the self-interaction taken out, most that we examined had over two thirds of their orbital on seven atoms. The charge of 0 may not be stable at all, since the state at a charge of −1 may lie lower. No positive state was found to be stable in the gap.", "Counting from the valence-band top, the study from r²SCAN's energies, in the same gap, has (0/−2) unsettled at 0.44 eV. Not all of that study's levels are settled.", "At a charge of −2, it has 4 N at 2.03 Å, where Sn had 4 N at 2.07 Å. At a charge of 0, with two unpaired electrons and 44% of the atoms' spin on three N, it has 4 N at 2.00 to 2.04 Å, where Sn had 4 N at 2.07 Å.", "At a charge of 0 a carrier has a wide orbital, which in so small a cell gains up to 0.15 eV too much by exchange with itself, so it may be bound that much less.", "No run was made at a positive charge, since the search stops where PBEsol shows no level of the defect's own for more holes, so such a state isn't ruled out.", "These further numbers aren't settled. By HSE06's own states, at 0 and −2, (0/−2) lies 0.52 eV below the conduction-band bottom. The energy of a hole in a wide orbital depends on the cell. At its one k-point, the perfect crystal's highest filled level lies 0.13 eV below the valence-band top, and the hole gains up to 0.15 eV by exchange with itself.", "The remaining notes are on the crystal's structure and ground state.", "The crystal lies 8 meV per atom above another structure of this formula, one from the Materials Project in space group Pna2_1.", "In r²SCAN, a gap as narrow as this crystal's is often half the real one, or less."]}, "run_times": {"this_property": ["Our DFT code, r²SCAN single point (8 atoms, 75 k-points): 5 s on 4 vCPUs (AMD EPYC).", "Our DFT code, HSE06 single point (8 atoms, 147 k-points): 7.5 min on 16 vCPUs (AMD EPYC).", "Our DFT code, r²SCAN single point with band energies (8 atoms, 6×6×6 k-mesh, bands at 4 k-points): 9 s on 4 vCPUs (AMD EPYC).", "Our DFT code, r²SCAN DFPT permittivity and Born charges with their ground state (8 atoms, 75 k-points): 3.1 min on 4 vCPUs (AMD EPYC).", "Our DFT code, r²SCAN DFPT Γ-point phonons with their ground state (8 atoms, 75 k-points): 10 min on 4 vCPUs (AMD EPYC).", "pydefect, finite-size charge corrections, 11 runs: 2 to 4 s each on 4 vCPUs, summing to 27 s.", "Its runs, timed or not, include those on the perfect crystal, and the semilocal search for the defect's structures."]}}